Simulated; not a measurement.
{"formula": "TlY(CO3)2", "space_group": "C2/c", "property": "spin–orbit splittings at the band edges", "method": {"name": "r²SCAN with spin–orbit coupling", "program": "dft", "known_error": "In our tests on 11 semiconductors with no atom heavier than tellurium, r²SCAN's split-off energies were typically 5% under the measured ones (in Carrier and Wei, arXiv:cond-mat/0403409), while its gaps are usually too narrow, and its spin splittings have had only one test against measurement (Sakano et al., arXiv:1205.3005)."}, "notes": ["The bands, and so the gap, were made self-consistent with spin–orbit coupling, with no atom moved.", "The crystal has an inversion, which with time reversal keeps every level twofold, so no band's spins are split.", "Coordinates of k are in the reciprocal axes of the conventional cell.", "The remaining notes are on the crystal's structure and ground state.", "The gap in r²SCAN is typically 20 to 30% too narrow, by our tests.", "With spin–orbit coupling a gap in r²SCAN is usually too narrow, so it needn't be nearer the real one than the gap without."], "structure": {"cell": {"a": 8.8, "b": 9.305, "c": 7.059, "beta": 111.1}, "sites": [["Tl", "4e", 0, 0.1053, 0.25], ["Y", "4e", 0, 0.5973, 0.25], ["C", "8f", 0.2254, 0.3757, 0.2478], ["O", "8f", 0.0828, 0.3795, 0.1019], ["O", "8f", 0.1719, 0.2218, 0.7404], ["O", "8f", 0.2469, 0.023, 0.6201]], "relaxed_in": "r²SCAN", "starting_structure": "a calculated one from the Alexandria database"}, "values": {"r²SCAN_gap_without_the_coupling_eV": 4.79, "r²SCAN_gap_with_the_coupling_eV": 4.53, "valence_top_at": "Γ", "conduction_bottom_at": "near k = (0.03, 1, −0.3)", "valence_spin_splitting_meV": 0, "valence_spin_splitting_coefficient_α_eV_Å": 0, "conduction_spin_splitting_meV": 0, "conduction_spin_splitting_coefficient_α_eV_Å": 0}, "ground_state": {"method": "r²SCAN", "program": "dft", "energy_above_hull_meV_per_atom": 0, "magnetic_order": "none"}, "notes_on_the_results": {"notes": ["Without the coupling, neither edge is a threefold level that lies clear of the other bands, so no split-off energy is given."]}, "run_times": {"this_property": ["r²SCAN+SOC single point with band energies (20 atoms, 45 k-points, with a search for the band edges over many further k-points): 19 s on 16 vCPUs (AMD EPYC)."]}}